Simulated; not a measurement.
{"formula": "MgCoIn4", "space_group": "Pmma", "property": "altermagnetism and spin splitting", "method": {"name": "r²SCAN", "program": "dft", "known_error": "Its classing of a given order agreed with a second analysis for all 137 antiferromagnets in our tests, so it is as sure as the calculated order and structure."}, "notes": ["The remaining notes are on the crystal's structure and ground state.", "r²SCAN puts the magnetic metals Cr, Fe and Co too low in energy beside many of their compounds, so one that has been made can seem unstable, most of all where that element is among its competing phases."], "caution": "The crystal's structure or ground state is in some doubt; see the notes after the results.", "values": {"is_altermagnet": false, "largest_spin_moment_within_a_sphere_μB": 0.34}, "structure": {"cell": {"a": 8.752, "b": 4.102, "c": 7.085}, "sites": [["Mg", "2e", 0.25, 0, 0.4331], ["Co", "2e", 0.25, 0, 0.8092], ["In", "2a", 0, 0, 0], ["In", "2f", 0.25, 0.5, 0.0876], ["In", "4j", 0.0726, 0.5, 0.6845]], "relaxed_in": "r²SCAN", "starting_structure": "a guess, made by putting other elements into a known structure and scaling its cell"}, "ground_state": {"method": "r²SCAN", "program": "dft", "energy_above_hull_meV_per_atom": 61, "magnetic_order": "antiferromagnetic", "kind_of_order_is_decided_in_this_method": false}, "notes_on_the_results": {"notes": ["In the calculated order, spins are parallel out to 4.10 Å, and opposed in all of the Co–Co pairs at 5.14 Å and in all at 6.19 Å. The real crystal's pattern can be another.", "It isn't an altermagnet, since an inversion takes one spin's atoms to the other's, which makes the two spins' bands the same at every k-point. None of the orders that were searched is one.", "The remaining notes are on the crystal's structure and ground state.", "The magnetic order is undecided, since the lowest states are too close to rank with confidence. Only some starts reach its moments, and DFT often gives such a metal moments that the real one lacks, so this one's may not be real."]}}